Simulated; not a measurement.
{"material": "amorphous SiO₂/largely crystalline HfO₂ with an oxide layer of 50% Rb and 50% Sr, at 10.9×10¹⁴ cations/cm²", "family": "thinner and thicker dipole layers between amorphous silica and largely crystalline hafnia", "design": {"dopant": "Rb", "codopant": "Sr", "share": 50, "cations": 12}, "added_cations_1e14_per_cm2": {"Rb": 5.44, "Sr": 5.44}, "method": "Learned potentials made this structure. NEP89 quenched the two films, and PET-MAD relaxed them, and then, with every mass set to 25 u, melted the middle of the stack at 5000 K, held it at 3200 K for 4.5 ps, cooled it to 1400 K in 9 ps and then to 100 K, and relaxed it. r²SCAN at 500 eV (PAW, Γ point, dipole correction) then relaxed it for up to 12 steps, towards 0.12 eV/Å. Atoms tagged 0 stayed where the potentials put them, and those tagged 2 moved as one body. The undoped stacks' and crystalline oxides' values were calculated beforehand in the DFT code, with the same PAW files. A threshold shift is the vacuum step of a blank, which is the same stack with a layer of HfO₂, less this stack's. The blank's layer has as many cations as this one. What HSE06 adds to the blank is taken from a blank with eight. No cell was tested for whether bonds still join the silica to the hafnia.", "check_against_measurements": "At this dose the method failed its check. With La, Al and Y, mean shifts from the blank were 0.37 V off, where predicting no shift gives 0.29, though the three came out in the measured order. From the stack with no layer, which wasn't the check's zero, they were 0.20 V off. The measured values were interpolated or scaled from other doses, and the other elements and quantities are unchecked at this one. No measured shift was compared for Rb. Measured with Sr alone, in other stacks: the most negative of five caps of unknown dose (Kirsch et al., Applied Physics Letters, 2008), whose shifts were 0.25 to 0.6 V in size (Sivasubramani et al., VLSI Symposium 2007).", "limits": "There is no silicon channel, gate metal or fixed charge, and the layer was put at the interface by hand. The potentials have no explicit long-range electrostatics. PET-MAD's energies favour large dipoles more than r²SCAN's do, so it probably exaggerates differences between layers. The slab's free faces can set its gap. The melt's height is fixed by an assumed volume for each oxide, which the added thickness mostly repeats.", "note": "This is one small glass. Its step scatters from glass to glass by 0.6 to 1.2 V, depending on the layer, so only the mean of many is a prediction. A state's shares are as the DFT code divides it among the atoms, and another division would give other shares.", "zero_of_the_shifts": "The blank only adds HfO₂ to HfO₂, which should shift nothing, yet its vacuum step lies 0.41 ± 0.05 V from that of the stack with no layer, for an unknown cause. So the zero of these shifts is unsure by about that much, and those from the blank were mostly more negative than the measured ones.", "threshold_shift_of_all_cells_V": {"mean": -2.36, "standard_error": 0.113, "cells": 120, "mean_from_the_stack_with_no_layer": -1.944}, "r2SCAN": {"vacuum_step_hafnia_less_silica_eV": -0.101, "slab_gap_eV": 3.555, "highest_filled_state_shares": {"Si": 0.04, "O": 0.95, "Hf": 0.0, "Rb": 0.0, "Sr": 0.01}, "lowest_empty_state_shares": {"Si": 0.14, "O": 0.59, "Hf": 0.02, "Rb": 0.15, "Sr": 0.09}, "threshold_shift_V": -1.563, "largest_force_left_eV_per_angstrom": 0.109, "dopants": {"Rb": {"effective_coordination_number": 5.03, "oxygen_bond_angstrom": 2.912, "share_of_its_oxygens_on_Si": 0.55, "share_of_its_oxygens_on_Hf": 0.48}, "Sr": {"effective_coordination_number": 4.68, "oxygen_bond_angstrom": 2.468, "share_of_its_oxygens_on_Si": 0.43, "share_of_its_oxygens_on_Hf": 0.57}}, "Si_O_Si_bridges": 42, "oxygens_on_one_Si": 11, "O_O_bonds": 0}, "structure_from_the_learned_potentials": {"cell_angstrom": [10.5, 10.5, 31.0], "elements": "Si O O Si O O O O O O O O O O Si O O O O Si O Si O Si O O O Si O O Si O Si Si O O O O O Si O O Si Si Si Si Si O O O O O O Si Si O O O Si Si Si Si O O O O O O Si Si O O O O O Hf O O Hf Hf O O O Hf Hf O Hf O Hf O O Hf O O O O O O O O O O Hf Hf O Hf O Hf Hf Hf O O Hf O O O O O O O O Hf O O O O O O Hf O O Hf O Hf Hf O Hf O Hf Hf Hf O O O O Rb O Rb O Sr Rb Sr O O O Sr O O O Rb Rb Sr Sr Rb Sr", "tags": "011000001100101101111111010100100110011011101011111001101100001100000110122221121212221222111222221221211121111121112211121121211222111122212122111111111111111111111", "positions_angstrom": [[5.218, 5.362, 8.106], [1.817, 6.526, 11.535], [8.074, 3.937, 9.391], [4.324, 3.213, 6.218], [1.137, 1.319, 6.033], [6.629, 0.207, 6.236], [0.399, 10.289, 8.188], [4.559, 6.758, 7.547], [1.734, 5.395, 9.158], [7.974, 5.243, 14.23], [2.836, 3.386, 5.576], [2.194, 7.564, 6.763], [0.943, 8.149, 9.908], [7.838, 1.337, 8.353], [1.752, 3.737, 9.317], [9.953, 5.947, 10.172], [4.456, 1.588, 6.346], [8.992, 9.077, 9.757], [3.011, 9.082, 11.884], [7.646, 8.844, 10.595], [5.395, 5.386, 9.707], [5.654, 0.601, 9.882], [4.466, 0.501, 10.973], [6.613, 5.918, 13.622], [0.028, 6.51, 5.615], [7.998, 8.682, 12.158], [10.154, 7.907, 7.768], [1.02, 6.528, 10.137], [5.563, 3.87, 5.341], [4.366, 4.037, 7.64], [10.268, 2.132, 11.164], [4.326, 9.26, 6.395], [7.028, 4.199, 6.043], [9.48, 4.71, 9.201], [6.675, 7.634, 10.118], [3.38, 8.829, 8.759], [7.637, 2.713, 6.252], [6.851, 10.215, 10.409], [5.276, 5.311, 14.178], [1.472, 2.885, 6.312], [2.728, 7.307, 13.778], [5.467, 9.344, 12.811], [4.136, 10.201, 12.427], [0.607, 7.782, 6.445], [3.016, 7.458, 12.233], [0.201, 0.11, 6.566], [6.955, 8.989, 13.404], [6.697, 7.517, 14.095], [0.57, 0.824, 10.84], [10.347, 2.792, 12.588], [6.727, 5.8, 11.978], [1.792, 2.91, 7.904], [9.182, 0.542, 6.255], [5.781, 6.481, 10.846], [7.715, 2.358, 9.621], [9.522, 5.233, 7.664], [6.145, 2.173, 10.001], [2.632, 3.007, 10.353], [10.381, 8.952, 9.0], [7.81, 1.194, 6.751], [5.103, 0.162, 6.788], [3.623, 8.076, 7.334], [0.066, 3.476, 9.737], [8.666, 1.894, 10.825], [5.194, 0.178, 8.395], [0.514, 9.245, 5.731], [6.644, 5.122, 7.338], [0.252, 3.848, 5.839], [9.777, 5.136, 6.077], [7.894, 4.333, 15.617], [3.593, 0.713, 13.481], [8.309, 4.967, 5.356], [8.812, 2.3, 20.745], [5.484, 8.37, 23.834], [5.485, 5.651, 23.65], [1.987, 6.905, 25.231], [1.986, 5.652, 23.65], [7.27, 4.268, 21.983], [7.537, 8.499, 20.086], [5.482, 1.65, 25.223], [7.305, 10.067, 21.913], [3.732, 0.357, 25.588], [3.758, 9.43, 21.99], [7.233, 9.487, 24.12], [0.234, 4.242, 24.137], [1.981, 3.125, 23.841], [8.96, 6.169, 18.184], [7.231, 2.797, 25.657], [8.981, 1.65, 25.225], [8.984, 3.128, 23.844], [7.215, 7.49, 18.353], [0.332, 3.233, 20.181], [5.766, 1.971, 20.622], [7.233, 8.051, 25.653], [1.977, 0.401, 23.636], [8.988, 5.656, 23.656], [8.981, 0.403, 23.636], [1.986, 8.372, 23.833], [7.215, 7.288, 21.628], [0.232, 2.796, 25.659], [5.482, 0.399, 23.635], [7.614, 5.156, 19.63], [3.734, 4.24, 24.13], [2.046, 0.212, 21.459], [3.567, 1.538, 21.581], [7.191, 3.207, 19.976], [3.735, 8.053, 25.652], [8.536, 5.718, 21.488], [3.934, 3.284, 20.608], [9.482, 2.425, 17.385], [5.657, 9.523, 19.913], [3.845, 4.546, 22.005], [5.485, 6.903, 25.232], [7.525, 10.102, 14.341], [10.099, 4.45, 18.616], [9.28, 7.1, 20.016], [7.231, 0.355, 25.592], [3.737, 5.608, 25.604], [4.289, 9.097, 17.091], [2.482, 10.251, 19.595], [5.269, 4.08, 19.271], [3.735, 9.488, 24.116], [8.934, 9.925, 19.794], [10.324, 4.641, 21.626], [7.235, 5.608, 25.61], [4.41, 6.905, 11.577], [8.985, 8.374, 23.842], [0.617, 1.625, 21.437], [9.251, 0.496, 21.478], [5.484, 3.124, 23.838], [0.242, 5.609, 25.613], [1.981, 1.65, 25.224], [9.648, 0.879, 16.247], [5.356, 0.248, 21.497], [3.783, 8.776, 18.877], [0.288, 9.634, 21.969], [0.236, 9.49, 24.118], [0.229, 0.355, 25.593], [8.987, 6.907, 25.238], [5.737, 5.803, 18.302], [7.234, 4.242, 24.135], [2.101, 7.789, 18.714], [3.732, 2.797, 25.653], [0.239, 8.053, 25.652], [4.276, 5.675, 17.038], [6.755, 10.462, 17.0], [7.419, 5.288, 16.879], [0.282, 5.351, 13.728], [7.706, 2.414, 18.232], [2.49, 0.375, 9.536], [1.339, 6.989, 21.318], [4.832, 6.87, 21.809], [10.299, 7.104, 17.195], [7.073, 2.991, 15.343], [2.227, 3.778, 19.711], [1.866, 5.688, 17.879], [9.456, 3.876, 15.884], [0.278, 1.808, 18.705], [4.694, 6.992, 19.48], [0.966, 10.06, 13.534], [4.458, 3.052, 15.673], [0.367, 9.522, 18.168], [8.664, 1.68, 14.141], [4.52, 3.357, 12.122], [4.447, 7.412, 15.361]]}, "structure_after_r2SCAN": {"cell_angstrom": [10.5, 10.5, 31.0], "elements": "Si O O Si O O O O O O O O O O Si O O O O Si O Si O Si O O O Si O O Si O Si Si O O O O O Si O O Si Si Si Si Si O O O O O O Si Si O O O Si Si Si Si O O O O O O Si Si O O O O O Hf O O Hf Hf O O O Hf Hf O Hf O Hf O O Hf O O O O O O O O O O Hf Hf O Hf O Hf Hf Hf O O Hf O O O O O O O O Hf O O O O O O Hf O O Hf O Hf Hf O Hf O Hf Hf Hf O O O O Rb O Rb O Sr Rb Sr O O O Sr O O O Rb Rb Sr Sr Rb Sr", "tags": "011000001100101101111111010100100110011011101011111001101100001100000110122221121212221222111222221221211121111121112211121121211222111122212122111111111111111111111", "positions_angstrom": [[5.218, 5.362, 8.106], [1.831, 6.552, 11.574], [8.087, 3.928, 9.39], [4.324, 3.213, 6.218], [1.137, 1.319, 6.033], [6.629, 0.207, 6.236], [0.399, 10.289, 8.188], [4.559, 6.758, 7.547], [1.764, 5.382, 9.203], [8.097, 5.172, 14.291], [2.836, 3.386, 5.576], [2.194, 7.564, 6.763], [0.963, 8.142, 9.886], [7.838, 1.337, 8.353], [1.76, 3.723, 9.329], [9.977, 5.94, 10.175], [4.456, 1.588, 6.346], [9.0, 9.031, 9.772], [3.049, 9.033, 12.005], [7.669, 8.805, 10.637], [5.411, 5.366, 9.704], [5.67, 0.562, 9.892], [4.487, 0.423, 10.982], [6.711, 5.77, 13.653], [0.028, 6.51, 5.615], [8.036, 8.661, 12.197], [10.154, 7.907, 7.768], [1.045, 6.531, 10.168], [5.563, 3.87, 5.341], [4.366, 4.037, 7.64], [10.284, 2.109, 11.166], [4.326, 9.26, 6.395], [7.028, 4.199, 6.043], [9.496, 4.706, 9.207], [6.717, 7.572, 10.182], [3.38, 8.829, 8.759], [7.637, 2.713, 6.252], [6.872, 10.167, 10.389], [5.403, 5.107, 14.217], [1.472, 2.885, 6.312], [2.868, 7.154, 13.852], [5.54, 9.274, 12.787], [4.213, 10.142, 12.455], [0.607, 7.782, 6.445], [3.072, 7.402, 12.306], [0.201, 0.11, 6.566], [6.982, 8.883, 13.458], [6.712, 7.385, 14.087], [0.55, 0.786, 10.826], [10.404, 2.777, 12.578], [6.764, 5.682, 11.997], [1.792, 2.91, 7.904], [9.182, 0.542, 6.255], [5.819, 6.409, 10.888], [7.722, 2.351, 9.633], [9.522, 5.233, 7.664], [6.158, 2.134, 10.026], [2.648, 2.96, 10.339], [10.381, 8.952, 9.0], [7.81, 1.194, 6.751], [5.103, 0.162, 6.788], [3.623, 8.076, 7.334], [0.079, 3.469, 9.731], [8.678, 1.895, 10.833], [5.194, 0.178, 8.395], [0.514, 9.245, 5.731], [6.644, 5.122, 7.338], [0.252, 3.848, 5.839], [9.777, 5.136, 6.077], [8.116, 4.164, 15.631], [3.751, 0.696, 13.515], [8.309, 4.967, 5.356], [9.2, 1.769, 20.817], [5.924, 7.848, 23.986], [5.926, 5.129, 23.802], [2.428, 6.384, 25.384], [2.427, 5.13, 23.802], [7.698, 3.736, 22.099], [7.964, 8.02, 20.296], [5.922, 1.128, 25.375], [7.737, 9.56, 22.06], [4.173, -0.165, 25.74], [4.191, 8.937, 22.135], [7.674, 8.966, 24.272], [0.675, 3.721, 24.29], [2.422, 2.603, 23.993], [9.324, 5.753, 18.301], [7.671, 2.275, 25.809], [9.421, 1.128, 25.378], [9.424, 2.606, 23.997], [7.607, 7.062, 18.549], [0.694, 2.706, 20.201], [6.151, 1.457, 20.677], [7.673, 7.53, 25.806], [2.418, -0.12, 23.789], [9.428, 5.134, 23.808], [9.421, -0.119, 23.789], [2.426, 7.85, 23.986], [7.634, 6.772, 21.803], [0.672, 2.275, 25.811], [5.923, -0.123, 23.788], [8.04, 4.665, 19.74], [4.174, 3.718, 24.282], [2.486, -0.268, 21.633], [4.0, 1.059, 21.774], [7.583, 2.72, 20.085], [4.176, 7.532, 25.804], [8.948, 5.2, 21.614], [4.328, 2.776, 20.737], [9.82, 2.172, 17.344], [6.077, 9.046, 20.077], [4.267, 4.027, 22.139], [5.925, 6.382, 25.385], [7.524, 9.955, 14.453], [10.493, 4.006, 18.631], [9.687, 6.614, 20.159], [7.671, -0.166, 25.745], [4.178, 5.087, 25.757], [4.67, 8.69, 17.259], [2.922, 9.812, 19.751], [5.656, 3.632, 19.42], [4.175, 8.966, 24.268], [9.371, 9.429, 19.965], [10.719, 4.129, 21.644], [7.675, 5.087, 25.762], [4.444, 6.842, 11.604], [9.425, 7.853, 23.994], [1.037, 1.11, 21.451], [9.681, 0.002, 21.631], [5.925, 2.602, 23.99], [0.682, 5.087, 25.765], [2.421, 1.128, 25.376], [9.945, 0.787, 16.01], [5.782, -0.227, 21.653], [4.218, 8.341, 19.056], [0.729, 9.142, 22.12], [0.676, 8.968, 24.27], [0.67, -0.167, 25.745], [9.427, 6.385, 25.39], [6.097, 5.359, 18.44], [7.674, 3.72, 24.287], [2.541, 7.32, 18.932], [4.172, 2.276, 25.806], [0.679, 7.531, 25.804], [4.614, 5.25, 17.191], [7.286, 9.904, 17.194], [7.695, 5.022, 16.971], [0.398, 5.313, 13.832], [8.097, 2.035, 18.275], [2.49, 0.362, 9.586], [1.763, 6.463, 21.496], [5.254, 6.342, 21.968], [10.683, 6.73, 17.375], [7.271, 2.858, 15.298], [2.614, 3.242, 19.826], [2.259, 5.219, 18.087], [9.677, 3.734, 15.89], [0.588, 1.384, 18.632], [5.1, 6.544, 19.646], [1.207, 10.198, 13.934], [4.736, 2.631, 15.798], [0.82, 8.984, 18.464], [8.732, 1.5, 14.088], [4.491, 3.303, 12.198], [4.554, 7.035, 15.524]]}, "run_times": ["melt and quench of 2 cells with the learned potential PET-MAD, 64 runs (165 atoms): 2,137 to 5,387 s each on 4 vCPUs (AMD EPYC, Intel Xeon).", "r²SCAN relaxation, 121 runs (165 atoms): 129 to 1,321 s each on 16 vCPUs (AMD EPYC, Intel Xeon).", "HSE06 single point, 4 runs (165 atoms): 450 to 978 s each on 16 vCPUs (AMD EPYC, Intel Xeon)."]}